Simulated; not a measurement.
{"formula": "LiSrAl3N4", "space_group": "P-1", "property": "Seebeck coefficient against doping and temperature", "of": {"carriers": "holes"}, "method": {"name": "Boltzmann equation at a constant relaxation time, on HSE06's bands with spin–orbit coupling, as our own script fitted them to its levels and r²SCAN's", "program": "The DFT code and BoltzTraP2 26.3.1", "known_error": "In our only tests with gaps over 1 eV in r²SCAN, on three oxides and TiCoSb, whose gaps reach 2.2 eV, it fell short of all 14 measured coefficients, typically by a third. Our checks add no k-points between the lines that a note describes, so a value can occasionally be off by several times what they show, above all where many bands cross near an edge, as in a supercell."}, "notes": ["Each mass is that of one parabolic band with as many holes and the same conductivity or Seebeck coefficient.", "The values without an axis are for grains of all orientations side by side. In so low a symmetry the axes are the conductivity's principal ones, which are found anew at each doping and temperature.", "While one sign of carrier conducts, the coefficient depends on how the relaxation time changes with energy, and not on its length. The second set of values has scattering in proportion to the density of states, which in doped crystals missed measurements by more, nearly always falling short, and sometimes had the wrong sign.", "The highest power factor is sought among the dopings of 10¹⁷ to 10²¹ per cm³ that give the coefficient the carriers' own sign, and leave the Fermi level within 0.5 eV of the gap.", "Doping only moves the Fermi level in the static crystal's bands, which is crude at 10²¹ per cm³. Phonon drag and polarons are left out, and whether the crystal can be so doped or so heated isn't calculated.", "The remaining notes are on the crystal's structure and ground state.", "The gap in r²SCAN is typically 20 to 30% too narrow, by our tests."], "values": {"net_doping_per_cm3": [1e+18, 1e+19, 1e+20, 1e+21], "seebeck_coefficient_microvolt_per_K": {"300 K": [568, 371, 184, 44], "600 K": [655, 457, 263, 93], "900 K": [711, 513, 316, 136]}, "seebeck_coefficient_with_scattering_by_density_of_states_microvolt_per_K": {"300 K": [516, 319, 137, 4], "600 K": [600, 402, 207, 31], "900 K": [650, 452, 255, 68]}, "seebeck_coefficient_by_axis_microvolt_per_K": {"best conducting": {"300 K": [568, 370, 184, 39], "600 K": [652, 454, 259, 90], "900 K": [710, 512, 317, 155]}, "second": {"300 K": [568, 370, 182, 54], "600 K": [658, 460, 266, 103], "900 K": [716, 518, 320, 125]}, "third": {"300 K": [570, 372, 186, 41], "600 K": [656, 458, 263, 84], "900 K": [706, 508, 311, 125]}}, "conductivity_over_relaxation_time_1e18_per_ohm_m_s": {"300 K": [0.023, 0.23, 2.2, 16], "600 K": [0.019, 0.19, 1.8, 13], "900 K": [0.014, 0.14, 1.4, 11]}, "conductivity_over_relaxation_time_by_axis_1e18_per_ohm_m_s": {"best conducting": {"300 K": [0.026, 0.26, 2.5, 18], "600 K": [0.021, 0.21, 2.0, 14], "900 K": [0.015, 0.15, 1.5, 12]}, "second": {"300 K": [0.024, 0.24, 2.3, 16], "600 K": [0.019, 0.19, 1.9, 14], "900 K": [0.015, 0.15, 1.4, 11]}, "third": {"300 K": [0.02, 0.2, 1.9, 15], "600 K": [0.016, 0.16, 1.6, 12], "900 K": [0.012, 0.12, 1.2, 8.8]}}, "fermi_level_below_the_valence_band_top_eV": {"300 K": [-0.11, -0.05, 0.03, 0.17], "600 K": [-0.27, -0.15, -0.03, 0.14], "900 K": [-0.47, -0.29, -0.11, 0.1]}, "conductivity_mass_in_electron_masses": {"300 K": [1.2, 1.2, 1.3, 1.7], "600 K": [1.5, 1.5, 1.5, 2.1], "900 K": [2.0, 2.0, 2.1, 2.7]}, "seebeck_mass_in_electron_masses": {"300 K": [1.8, 1.8, 1.8, 1.5], "600 K": [1.8, 1.8, 1.7, 1.6], "900 K": [1.8, 1.8, 1.8, 1.8]}, "highest_power_factor_over_relaxation_time_1e10_W_per_m_K2_s": {"300 K": 7.9, "600 K": 16, "900 K": 21}, "doping_at_that_power_factor_per_cm3": {"300 K": 2e+20, "600 K": 3e+20, "900 K": 6e+20}, "seebeck_coefficient_at_that_power_factor_microvolt_per_K": {"300 K": 148, "600 K": 168, "900 K": 178}, "gap_of_these_bands_eV": 4.09}, "structure": {"cell": {"a": 5.838, "b": 7.473, "c": 9.917, "alpha": 83.63, "beta": 76.83, "gamma": 79.59}, "sites": [["Li", "2i", 0.0313, 0.1738, 0.3881], ["Li", "2i", 0.2897, 0.3203, 0.8552], ["Sr", "2i", 0.4762, 0.1159, 0.1283], ["Sr", "2i", 0.4957, 0.366, 0.3727], ["Al", "2i", 0.031, 0.939, 0.1244], ["Al", "2i", 0.0524, 0.4543, 0.6232], ["Al", "2i", 0.0635, 0.7035, 0.8669], ["Al", "2i", 0.3216, 0.057, 0.6003], ["Al", "2i", 0.325, 0.5597, 0.1019], ["Al", "2i", 0.3318, 0.7915, 0.3525], ["N", "2i", 0.1144, 0.4171, 0.2202], ["N", "2i", 0.1263, 0.145, 0.9957], ["N", "2i", 0.1507, 0.6324, 0.4716], ["N", "2i", 0.1589, 0.9093, 0.7387], ["N", "2i", 0.3018, 0.7908, 0.1674], ["N", "2i", 0.331, 0.2952, 0.6438], ["N", "2i", 0.3373, 0.0228, 0.4117], ["N", "2i", 0.3488, 0.5686, 0.9075]], "relaxed_in": "r²SCAN", "starting_structure": "a calculated one from the Materials Project"}, "ground_state": {"method": "r²SCAN", "program": "dft", "energy_above_hull_meV_per_atom": 0, "magnetic_order": "none"}, "notes_on_the_results": {"notes": ["The bands are r²SCAN's, corrected by a fit to HSE06's own levels at 49 k-points. Near the edges the fit misses a point that is left out of it by about 6 meV, on average.", "The bands have a gap of 4.09 eV.", "Within 0.3 eV of their top, the valence bands have maxima at a point near k = (0.12, 0.33, 0.5) (2 valleys), at the zone-boundary point k = (0, 0.5, 0.5) (one valley, 0.22 eV lower) and at the zone-boundary point k = (0, 0, 0.5) (one valley, 0.22 eV lower). Here k is in the reciprocal axes of the conventional cell. Valleys with a barrier of under 15 meV between them count as one. Where two bands cross, the interpolation can make the crossing look like a valley.", "The sums count the calculated bands' states within 1.2 eV of the band edges, with BoltzTraP2's limit on the Fermi function's argument (fd._FD_XMAX) set to 60. For the second set, our script finds the mean squared velocity at each energy in bins of 0.005 meV, on up to eight randomly shifted k-meshes.", "BoltzTraP2 interpolated the bands from 2,148 k-points that symmetry leaves distinct, and misses further points near the edges by about 3 meV. The crystal's lattice planes lie up to 9.6 Å apart, so each k-point near a band edge was put on a line of 16 across the zone, at right angles to those planes. As a check, the sums were repeated with lines of half as many, and with a Fourier series that is smoother from one line to the next, each time with other random shifts. That changes the given tables of Seebeck coefficients and conductivities by 2% or less, with a coefficient's size taken as at least 86 μV/K and at most 500."]}, "run_times": {"this_property": ["r²SCAN+SOC single point with band energies, 9 runs (36 atoms, 30 k-points): from 36 s (bands at 10 k-points) to 2.2 min (bands at 88 k-points) on 16 vCPUs (Intel Xeon), summing to 11 min.", "Gaussian-process model of a hybrid's correction to the bands, 4 runs: 3 to 4 s each on 4 vCPUs (Intel Xeon), summing to 13 s.", "HSE06+SOC single point with band energies, 4 runs (36 atoms, 12 k-points, light settings): from 86 s (bands at 9 k-points) to 2.5 min (bands at 12 k-points) on 32 vCPUs (Intel Xeon), summing to 7.2 min.", "r²SCAN+SOC single point with band energies, 20 runs (36 atoms, 30 k-points): from 74 s to 5.4 min (both of those: bands at 89 k-points) on 16 vCPUs (Intel Xeon), summing to 52 min.", "BoltzTraP2, band interpolation and Boltzmann transport, 2 runs (36 atoms): 1.7 min (19 bands, 1,156 irreducible k-points) and 3.4 min (18 bands, 2,148 irreducible k-points) on 16 vCPUs (AMD EPYC).", "BoltzTraP2, band interpolation and Boltzmann transport (36 atoms, 18 bands, 2,148 irreducible k-points): 2.5 min on 4 vCPUs (AMD EPYC).", "BoltzTraP2, band interpolation and search for valleys (36 atoms, 18 bands, 361 irreducible k-points): 18 s on 4 vCPUs (AMD EPYC).", "Together these used 22 vCPU-hours."]}}